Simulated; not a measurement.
{"formula": "ZnWO4", "space_group": "P2/c", "property": "the optical frequencies, with the atoms that move in each", "method": {"name": "lattice dynamics at Γ, starting from the crystal as relaxed in HSE06", "program": "our DFT code", "run_in": "HSE06", "as_run": ["Our DFT code calculated the vibrations at Γ by perturbation theory in HSE06, for the relaxed crystal. The force constants come from a coarser k-mesh than usual, and are corrected by the change that r²SCAN shows between the two."], "in_general": "The harmonic frequencies at the zone centre of the primitive cell are calculated in the ground state's own method and magnetic order, for a metal or an insulator. They leave out the longitudinal shift, anharmonicity and the rest of the zone, so they can't show that a crystal is stable. Against 15 or more crystals' measurements, r²SCAN's and HSE06's highest frequency was typically 2 or 3% off, more if soft. Our DFT code gives the force constants, or VASP the forces on displaced atoms, from which our own scripts take them. The scripts impose the crystal's symmetry and the acoustic sum rule, and find the modes."}, "notes": ["Our DFT code calculated the vibrations at Γ by perturbation theory in HSE06, for the relaxed crystal. The force constants come from a coarser k-mesh than usual, and are corrected by the change that r²SCAN shows between the two."], "structure": {"cell": {"a": 4.697, "b": 5.751, "c": 4.908, "beta": 90.83}, "sites": [["Zn", "2e", 0, 0.1835, 0.25], ["W", "2f", 0.5, 0.6819, 0.25], ["O", "4g", 0.2456, 0.1272, 0.5979], ["O", "4g", 0.2858, 0.3947, 0.0621]], "relaxed_in": "HSE06", "starting_structure": "a measured one from the Crystallography Open Database"}, "values": {"lowest_optical_vibration_at_Γ_in_cm⁻¹": 84, "highest_vibration_at_Γ_without_the_longitudinal_shift_in_cm⁻¹": 927}, "notes_on_the_results": {"notes": ["Optical vibrations at Γ in cm⁻¹, each with the element that has the largest share of its kinetic energy: 84 (75% W), 119 (70% Zn), 135 (51% Zn), 139 (75% Zn), 142 (79% Zn), 169 (75% Zn), 173 (76% Zn), 187 (61% W), 192 (74% O), 244 (81% O), 262 (84% O), 274 (43% W), 277 (98% O), 283 (70% O), 318 (99% O), 324 (98% O), 345 (84% O), 347 (97% O), 354 (91% O), 414 (98% O), 432 (100% O), 454 (98% O), 513 (98% O), 515 (96% O), 548 (100% O), 555 (90% O), 663 (95% O), 672 (98% O), 716 (96% O), 768 (88% O), 791 (91% O), 886 (99% O), 927 (96% O). In a polar crystal these are the transverse frequencies.", "Each element's frequency in cm⁻¹, if one of its atoms moved in every primitive cell, all in step, with the other atoms held, as a root mean square over sites and directions: Zn 164, W 260 and O 522. The root mean square of all the frequencies at Γ, with the three acoustic ones as zero, is 444 cm⁻¹."]}, "run_times": {"this_calculation": ["Our DFT code, HSE06 DFPT Γ-point phonons with their ground state (12 atoms, 36 k-points): 23 min on 16 vCPUs (Intel Xeon).", "Our DFT code, r²SCAN DFPT Γ-point phonons with their ground state, 2 runs (12 atoms): 74 s (72 k-points) and 79 s (36 k-points) on 16 vCPUs.", "Together these used 6.9 vCPU-hours."]}}